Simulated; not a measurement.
{"formula": "Mn2TiSi", "space_group": "P4/mmm", "property": "optical response and colour of a metal", "method": {"name": "r²SCAN", "program": "dft", "known_error": "In our tests on 21 metals, its reflectance near 633 nm missed the measured one by 4 percentage points in the median, but by 19 to 28 in copper, TiN and AuAl₂, and in an earlier test by 38 in VN."}, "notes": ["The spectrum is that of independent particles, without local fields or spin–orbit coupling. The free electrons' damping isn't calculated, but taken as 0.1 eV. The transitions between bands are smeared by 0.1 eV, and their lifetimes, which would smooth peaks and dips, are left out.", "A reflectance is a flat surface's at normal incidence, and the colour is that of its mirror reflection in daylight. They and ε are means over polarisations. The film is free-standing and has that mean ε, and the sunlight is AM1.5G. The sphere is far smaller than the wavelength, and a value for a range is a mean over photon energy.", "These are the figures of the magnetic order that is given, and can change much with that order. The plasma energy and colour can be far off if the moments are false.", "The lowest plasmon is taken as the first energy at which ε₁ rises through zero with an ε₂ under 2, or under 5 if that zero is sharp. The strongest peak of energy loss can lie far higher. Over 8 eV ε₁ often grazes zero, so the plasmon can be many eV wide, and another zero could have counted. Its energy hasn't been tested against measurement.", "The remaining notes are on the crystal's structure and ground state.", "r²SCAN can give a metal moments that are too large, or that the real one lacks, and can choose the wrong order."], "caution": "The crystal's structure or ground state is in some doubt; see the notes after the results.", "structure": {"cell": {"a": 3.913, "c": 3.292}, "sites": [["Mn", "2e", 0, 0.5, 0.5], ["Ti", "1a", 0, 0, 0], ["Si", "1c", 0.5, 0.5, 0]], "relaxed_in": "r²SCAN", "starting_structure": "a calculated one from the Open Quantum Materials Database"}, "values": {"unscreened_plasma_energy_of_free_electrons_eV": 4.14, "least_unscreened_plasma_energy_over_polarisations_eV": 3.3, "polarisation_of_plasmon_and_onset": "along c", "lowest_plasmon_eV": 19.41, "interband_onset_eV": null, "reflectance_percent": {"450 nm": 50, "550 nm": 52, "633 nm": 53, "650 nm": 53}, "permittivity_at_633_nm": {"ε1": 7.1, "ε2": 24}, "interband_ε2": {"0.5 eV": 38, "0.75 eV": 36, "1 eV": 29, "1.25 eV": 24, "1.5 eV": 23, "2 eV": 24, "3 eV": 16, "5 eV": 11}, "colour_CIELAB": {"L*": 78, "a*": 0, "b*": 1, "C*": 1}, "sunlight_absorbed_by_an_opaque_piece_percent": 45, "daylight_through_a_10_nm_film_percent": 20, "width_of_hyperbolic_range_eV": 0.0, "absorption_of_a_small_sphere_in_water_um2_per_um3": {"400 to 700 nm": 12, "700 to 1350 nm": 4.9}, "mean_interband_ε2_from_800_to_2500_nm": 29}, "ground_state": {"method": "r²SCAN", "program": "dft", "energy_above_hull_meV_per_atom": 121, "magnetic_order": "ferrimagnetic"}, "notes_on_the_results": {"notes": ["The free electrons' plasma energy is 4.14 eV (3.3 across c and 5.4 along c). The plasmon is given for light polarised along c, where the crystal conducts best. That polarisation's ε₁ first rises through zero at 1.15 eV, but with an ε₂ of 25 that is too damped to count as a plasmon. The lowest zero that is sharp, or has little loss, is the plasmon at 19.41 eV.", "For light polarised along c, the ε₂ of the transitions between bands is already over 1 at 0.3 eV, the lowest energy that is looked at, so no onset is given. A clear window, in which it stays under 1 just above the plasmon, is looked for only where the plasmon lies under 5 eV.", "The absorption of a small sphere of it in water has no strong, clear peak between 0.5 and 5 eV, but rises to 45 μm² per μm³ by 5 eV. The sphere's plasmon needs ε₁ near −3.5 and a small ε₂.", "From 3.66 eV to 4.31 eV, ε₁ is negative for one polarisation and positive for another, and that is the widest of several such stretches. But to count as hyperbolic it has to be larger in size than ε₂ in both, and no such range is 0.05 eV wide. Within that stretch it comes nearest at 4.03 eV, where ε is −1.2 + 13i across c and 1.4 + 15i along c.", "The remaining notes are on the crystal's structure and ground state.", "Another structure of this formula, one from the Materials Project in space group Fm-3m, lies 31 meV per atom below the crystal."]}, "run_times": {"this_property": ["r²SCAN single point with independent-particle optics (4 atoms, 4,032 k-points, 2,016-point k-mesh for the optics, 58 bands, k·p interpolation between the k-points, spin-polarised): 1.9 min on 4 vCPUs (AMD EPYC)."]}}